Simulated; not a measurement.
{"formula": "BiCuF6", "space_group": "R-3", "property": "vacancy", "of": {"defect": "Cu vacancy", "charge": 0}, "method": {"name": "r²SCAN supercell, relaxed in a fixed cell", "program": "dft", "known_error": "In 25 pure metals the vacancy's energy was 0.3 eV from the measured one on average and up to 1.1 eV off, and five vacancies other than O's in compounds with a gap were 0.2 to 1.1 eV too low; no alloy or metallic compound was checked, and of magnetic compounds only two oxides, whose O vacancies were 0.3 and 0.9 eV too high."}, "notes": ["Only the neutral defect was calculated, though in a crystal with a gap a charged one may cost less.", "The values leave out spin–orbit coupling.", "The remaining notes are on the crystal's structure and ground state.", "r²SCAN can choose the wrong magnetic order, or give one to a crystal that really has none."], "caution": "The crystal's structure or ground state is in some doubt; see the notes after the results.", "values": {"formation_energy_with_its_atom_put_in_its_element_eV": null, "element_as": null, "change_of_net_moment_muB": null}, "structure": {"cell": {"a": 5.244, "c": 14.45}, "sites": [["Bi", "3a", 0, 0, 0], ["Cu", "3b", 0, 0, 0.5], ["F", "18f", 0.0365, 0.3773, 0.2432]], "relaxed_in": "r²SCAN", "starting_structure": "a calculated one, made by putting other elements into a structure from the Materials Project or the Crystallography Open Database and relaxing it with the learned potential PET-OMat"}, "ground_state": {"method": "r²SCAN", "program": "dft", "energy_above_hull_meV_per_atom": 31, "magnetic_order": "antiferromagnetic"}, "notes_on_the_results": {"notes": ["Its energy isn't settled. Of the 25 atoms over 5.0 Å away, it moves 4 by more than the 0.5 Å that is allowed. The largest such move is F's 0.56 Å, so the supercell may be too small for it, or the crystal unstable. In a supercell of 64 atoms that repeats every 10.5 Å, the calculation gave 6.16 eV for the vacancy, against fcc Cu (space group Fm-3m). The cell's net moment changed by 1.00 μB. A lone vacancy's energy in this crystal may be very different, so nothing here counts as a value. A learned potential (PET-OMat) gave DFT its first guess. Four further starting structures for DFT had a new bond between two of the vacancy's anions. Those gave no clearly lower form.", "The remaining notes are on the crystal's structure and ground state.", "In its magnetic order, a distortion strains the crystal by up to 0.3%, which is averaged out in the structure that is given.", "Without a U, the gap in r²SCAN of a compound with moments on an open d shell can be several times too narrow."]}, "run_times": {"this_property": ["The learned potential PET-OMat, relaxations of a supercell with a vacancy (63 atoms, 1 defect position): 96 s on 16 vCPUs (AMD EPYC).", "r²SCAN relaxation in a fixed cell, 7 runs (12 k-points, spin-polarised): from 1.9 min (64 atoms, 9 steps) to 5.8 min (63 atoms, 24 steps) on 16 vCPUs (Intel Xeon), summing to 28 min.", "r²SCAN single point, 11 runs (spin-polarised): from 9 s (16 atoms, 48 k-points) to 3.3 min (63 atoms, 48 k-points) on 16 vCPUs (Intel Xeon), summing to 14 min.", "Together these used 12 vCPU-hours.", "Its runs, timed or not, include those on the perfect crystal, but not any shared ones behind its element's energy."]}}